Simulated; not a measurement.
{"formula": "Ca2Zn2Ge", "space_group": "C2/m", "property": "orbital make-up of the electronic states", "method": {"name": "r²SCAN, with Löwdin's projections of the states", "program": "our DFT code", "known_error": "In our tests on 61 crystals, our DFT code and VASP agreed within 0.05 eV on a centre and 1 point on a share nine times in ten, but another choice of orbitals often changes a share by 10 to 60% of itself, and typically moves a centre by 0.1 eV, or by 0.3 for an early metal's d and 0.7 for a metal's p."}, "notes": ["Our DFT code projects the states on free atoms' orbitals, made orthogonal by Löwdin's method, and our own script averages over energy, so counts and shares are approximate.", "A shell's centre is the mean energy of the middle 80% of its filled states, over all its element's atoms, and its marks are the means around their 10% and 90% points. Its count includes its share of the bonds, so a formally empty shell has one too.", "In our tests against measurement (in arXiv:1505.05245 and arXiv:2007.11150), r²SCAN put the d states of Zn and Cd 1.6 to 3.2 eV too high.", "Energies are from the Fermi level, and states are counted down to −17 eV. A shell may have gaps between its marks, so its centre is a mean and needn't be a level. Weight in a distant band can pull a mark far out, and the centre too.", "Densities of states are of both spins, and are converged to about 5%, except beside narrow peaks and in dips. Those at the Fermi level are averaged over about 0.1 eV, so beside a steep edge they take in its tail.", "The rest of the states lies in shells that aren't named, such as most elements' outer s, or in no orbital, as between the atoms. Most metals' empty p shells aren't projected on, so their neighbours' counts and shares take in part of that weight.", "The empty d shell of Ca is projected on for the shares, and not for the counts.", "The d shell of Ca is wide enough to take in part of the neighbours' states, so its weight at the Fermi level can be too high."], "structure": {"cell": {"a": 12.407, "b": 4.24, "c": 9.152, "beta": 108.36}, "sites": [["Ca", "4i", 0.1156, 0, 0.4006], ["Ca", "4i", 0.1432, 0, 0.0008], ["Zn", "4i", 0.3803, 0, 0.296], ["Zn", "4i", 0.4667, 0, 0.8504], ["Ge", "4i", 0.2453, 0, 0.7384]], "relaxed_in": "r²SCAN", "starting_structure": "a calculated one from the Alexandria database"}, "values": {"filled_shells": {"Zn 3d": {"electrons_per_atom": 10.0, "centre_eV": -7.31, "lower_mark_eV": -7.6, "upper_mark_eV": -7.0}, "Ge 4s": {"electrons_per_atom": 1.7, "centre_eV": -8.26, "lower_mark_eV": -9.3, "upper_mark_eV": -3.8}, "Ge 4p": {"electrons_per_atom": 4.3, "centre_eV": -2.04, "lower_mark_eV": -4.8, "upper_mark_eV": -0.6}}, "states_at_the_fermi_level_per_eV_per_atom": 0.38, "mean_states_per_eV_per_atom_in_ranges_from_the_fermi_level": {"−1.5 to 0 eV": 0.5, "−0.3 to 0 eV": 0.43, "0 to 0.3 eV": 0.42, "0 to 1.5 eV": 0.4}, "shares_at_the_fermi_level_percent": {"Ca 3d": 46, "Ge 4p": 14, "Ge 4s": 1, "Zn 3d": 1, "the rest": 38}, "states_at_the_fermi_level_per_eV_per_atom_of_its_element": {"Ca 3d": 0.44, "Zn 3d": 0.006, "Ge 4s": 0.015, "Ge 4p": 0.27}}, "ground_state": {"method": "r²SCAN", "program": "our DFT code", "energy_above_hull_meV_per_atom": 92, "magnetic_order": "none"}, "notes_on_the_results": {"notes": ["Within 1.5 eV of the Fermi level the density of states, per eV and atom and averaged over about 0.1 eV, is highest (0.70) at −1.35 eV. It stays above half of that from −2.08 to +0.38 eV, which reaches beyond those 1.5 eV. Within 1.5 eV of the Fermi level it is lowest (0.31) at +0.50 eV."]}, "run_times": {"this_property": ["Our DFT code, r²SCAN single point with density of states, 2 runs (10 atoms, 324 k-points, 2,312-point k-mesh for the density of states): 96 s to 1.9 min each on 16 vCPUs (Intel Xeon).", "Of these, the runs added for the analysis of the shells (methods run: r²SCAN) used 26 vCPU-minutes.", "Of these, the runs added for the analysis of the Fermi level (methods run: r²SCAN) used 30 vCPU-minutes.", "A calculation may also rest on runs that weren't added for it."]}}